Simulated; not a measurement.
{"formula": "Sc6Ge2AsSe3", "space_group": "C2/m", "property": "orbital make-up of the electronic states", "method": {"name": "r²SCAN, with Löwdin's projections of the states", "program": "our DFT code", "known_error": "In our tests on 61 crystals, our DFT code and VASP agreed within 0.05 eV on a centre and 1 point on a share nine times in ten, but another choice of orbitals often changes a share by 10 to 60% of itself, and typically moves a centre by 0.1 eV, or by 0.3 for an early metal's d and 0.7 for a metal's p."}, "notes": ["Our DFT code projects the states on free atoms' orbitals, made orthogonal by Löwdin's method, and our own script averages over energy, so counts and shares are approximate.", "A shell's centre is the mean energy of the middle 80% of its filled states, over all its element's atoms, and its marks are the means around their 10% and 90% points. Its count includes its share of the bonds, so a formally empty shell has one too.", "Energies are from the Fermi level, and states are counted down to −17 eV. A shell may have gaps between its marks, so its centre is a mean and needn't be a level. Weight in a distant band can pull a mark far out, and the centre too.", "Densities of states are of both spins, and are converged to about 5%, except beside narrow peaks and in dips. Those at the Fermi level are averaged over about 0.1 eV, so beside a steep edge they take in its tail.", "The rest of the states lies in shells that aren't named, such as most elements' outer s, or in no orbital, as between the atoms. Most metals' empty p shells aren't projected on, so their neighbours' counts and shares take in part of that weight.", "The d shell of Sc is wide enough to take in part of the neighbours' states, so its weight in the filled states and at the Fermi level can be too high.", "These states are calculated without spin–orbit coupling, which would split Se 4p."], "structure": {"cell": {"a": 16.975, "b": 3.874, "c": 7.8, "beta": 103.76}, "sites": [["Sc", "4i", 0.1645, 0, 0.0936], ["Sc", "4i", 0.1695, 0, 0.5757], ["Sc", "4i", 0.4952, 0, 0.7558], ["Ge", "4i", 0.3333, 0, 0.6667], ["As", "2a", 0, 0, 0], ["Se", "2c", 0, 0, 0.5], ["Se", "4i", 0.3345, 0, 0.1658]], "relaxed_in": "r²SCAN", "starting_structure": "a calculated one from the Alexandria database"}, "values": {"filled_shells": {"Sc 3d": {"electrons_per_atom": 1.8, "centre_eV": -2.82, "lower_mark_eV": null, "upper_mark_eV": -0.8}, "Ge 4s": {"electrons_per_atom": 1.4, "centre_eV": -8.55, "lower_mark_eV": -9.1, "upper_mark_eV": -7.0}, "Ge 4p": {"electrons_per_atom": 3.4, "centre_eV": -2.03, "lower_mark_eV": -4.2, "upper_mark_eV": -1.1}, "As 4s": {"electrons_per_atom": 1.6, "centre_eV": -11.45, "lower_mark_eV": -11.7, "upper_mark_eV": -10.4}, "As 4p": {"electrons_per_atom": 4.1, "centre_eV": -3.26, "lower_mark_eV": -5.0, "upper_mark_eV": -2.1}, "Se 4p": {"electrons_per_atom": 4.8, "centre_eV": -4.56, "lower_mark_eV": -5.7, "upper_mark_eV": -3.1}}, "states_at_the_fermi_level_per_eV_per_atom": 0.2, "mean_states_per_eV_per_atom_in_ranges_from_the_fermi_level": {"−1.5 to 0 eV": 0.29, "−0.3 to 0 eV": 0.17, "0 to 0.3 eV": 0.27, "0 to 1.5 eV": 0.61}, "shares_at_the_fermi_level_percent": {"Sc 3d": 82, "Ge 4p": 7, "Se 4p": 5, "As 4p": 2, "the rest": 5}, "states_at_the_fermi_level_per_eV_per_atom_of_its_element": {"Sc 3d": 0.32, "Ge 4s": 0.001, "Ge 4p": 0.079, "As 4s": 0.001, "As 4p": 0.042, "Se 4p": 0.039}}, "ground_state": {"method": "r²SCAN", "program": "our DFT code", "energy_above_hull_meV_per_atom": 0, "magnetic_order": "none"}, "notes_on_the_results": {"notes": ["Part of Sc 3d lies far down, among the s bands, which pull its lower mark down to −7.5 eV, so that isn't given as a value.", "Within 1.5 eV of the Fermi level the density of states, per eV and atom and averaged over about 0.1 eV, is highest (1.26) at the upper end of that range. Within 1.5 eV of the Fermi level it is lowest (0.12) at −0.45 eV."]}, "run_times": {"this_property": ["Our DFT code, r²SCAN single point with density of states (12 atoms, 500 k-points, 2,601-point k-mesh for the density of states): 95 s on 16 vCPUs (AMD EPYC)."]}}